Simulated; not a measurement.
{"formula": "CsRb4CuP2", "space_group": "P6_3/mmc", "property": "band gap", "method": {"name": "HSE06, without phonons or spin–orbit coupling, but for the values that name the coupling", "program": "dft", "known_error": "In our tests on 80 compounds of Cu or Ag, HSE06 missed the measured gap by 0.35 eV on average, and was usually too narrow."}, "structure": {"cell": {"a": 5.9, "c": 18.61}, "sites": [["Cs", "2c", "1/3", "2/3", 0.25], ["Rb", "4e", 0, 0, 0.1472], ["Rb", "4f", "1/3", "2/3", 0.0489], ["Cu", "2d", "1/3", "2/3", 0.75], ["P", "4f", "1/3", "2/3", 0.6306]], "relaxed_in": "r²SCAN+rVV10", "starting_structure": "a calculated one, made by putting other elements into a structure from the Materials Project or the Crystallography Open Database and relaxing it with the learned potential PET-OMat"}, "values": {"band_gap_eV": 0.87, "gap_type": "indirect", "valence_top_at": "M", "conduction_bottom_at": "Γ", "least_direct_gap_eV": 1.09, "least_direct_gap_at": "Γ", "band_gap_with_spin_orbit_eV": 0.87}, "ground_state": {"method": "r²SCAN+rVV10", "program": "dft", "energy_above_hull_meV_per_atom": 0, "band_gap_eV": 0.41, "magnetic_order": "none"}, "notes_on_the_results": {"notes": ["Spin–orbit coupling doesn't change the gap in r²SCAN on this structure, and so is taken not to change HSE06's."]}, "run_times": {"this_property": ["HSE06 single point with band energies (16 atoms, 50 k-points, bands at 4 k-points): 23 s on 32 vCPUs (Intel Xeon).", "r²SCAN single point, 2 runs (16 atoms): 16 s (32 k-points) and 27 s (98 k-points) on 4 vCPUs (Intel Xeon).", "r²SCAN single point with band energies (16 atoms, 54 k-points, bands at 45 k-points): 18 s on 16 vCPUs (Intel Xeon).", "r²SCAN single point with band energies, 2 runs (16 atoms, 54 k-points): 19 s (bands at 10 k-points) and 27 s (bands at 18 k-points) on 4 vCPUs (Intel Xeon).", "r²SCAN+SOC single point with band energies (16 atoms, 50 k-points, with a search for the band edges over many further k-points): 23 s on 16 vCPUs (Intel Xeon).", "Together these used 29 vCPU-minutes.", "Of these, the runs added for a study of the band edges with spin–orbit coupling (methods run: r²SCAN, r²SCAN+SOC) used 17 vCPU-minutes.", "A calculation may also rest on runs that weren't added for it."]}}